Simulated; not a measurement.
{"formula": "Fr2RbLuF6", "space_group": "Fm-3m", "property": "spin–orbit splittings at the band edges", "method": {"name": "r²SCAN with spin–orbit coupling", "program": "dft", "known_error": "In our tests on 11 semiconductors with no atom heavier than tellurium, r²SCAN's split-off energies were typically 5% under the measured ones (in Carrier and Wei, arXiv:cond-mat/0403409), while its gaps are usually too narrow, and its spin splittings have had only one test against measurement (Sakano et al., arXiv:1205.3005)."}, "notes": ["The bands, and so the gap, were made self-consistent with spin–orbit coupling, with no atom moved.", "The crystal has an inversion, which with time reversal keeps every level twofold, so no band's spins are split.", "r²SCAN puts lutetium's filled 4f level too high, so it may form the valence top here or mix into it, where a real crystal's doesn't.", "The remaining notes are on the crystal's structure and ground state.", "Nearly all the compounds of Fr from which the hull is built are copies of like elements' compounds, so a missing competing phase is likelier than usual.", "r²SCAN puts Lu's filled 4f levels above fluorine's 2p band, so a fluoride's gap can be too narrow in r²SCAN. In our tests two Lu fluorides' gaps lay 1.2 to 1.3 eV under those with Y in place of Lu, against 0.2 to 0.3 in HSE06.", "The gap of a halide in r²SCAN is typically 25 to 35% too narrow, by our tests.", "With spin–orbit coupling a gap in r²SCAN is usually too narrow, so it needn't be nearer the real one than the gap without."], "caution": "Some of these results are doubtful; see the notes after them.", "structure": {"cell": {"a": 9.632}, "sites": [["Fr", "8c", 0.25, 0.25, 0.25], ["Rb", "4a", 0, 0, 0], ["Lu", "4b", 0.5, 0.5, 0.5], ["F", "24e", 0.2789, 0, 0]], "relaxed_in": "r²SCAN", "starting_structure": "a guess, made by putting other elements into another crystal's structure, with its cell estimated from like compounds, by learned potentials and a fit to DFT's volumes"}, "values": {"r²SCAN_gap_without_the_coupling_eV": 5.66, "r²SCAN_gap_with_the_coupling_eV": 5.02, "valence_top_at": "Γ", "conduction_bottom_at": "Γ", "valence_spin_splitting_meV": 0, "valence_spin_splitting_coefficient_α_eV_Å": 0, "conduction_spin_splitting_meV": 0, "conduction_spin_splitting_coefficient_α_eV_Å": 0}, "ground_state": {"method": "r²SCAN", "program": "dft", "energy_above_hull_meV_per_atom": 0, "magnetic_order": "none"}, "notes_on_the_results": {"notes": ["Without the coupling, the valence edge at Γ is a threefold level. With it, the second pair of levels there lies 102 meV lower than the first, and the third 102 meV lower. The closest fit to one threefold level has a split-off energy of 102 meV, with the reverse of the coupling's sign in p orbitals. That doesn't count as a value, since without the coupling another level lies only 283 meV beyond it, and may be among those pairs.", "Without the coupling, the conduction edge isn't a threefold level that lies clear of the other bands, so it gets no split-off energy."]}, "run_times": {"this_property": ["r²SCAN+SOC single point with band energies (10 atoms, 4×4×4 k-mesh, with a search for the band edges over many further k-points): 55 s on 16 vCPUs (Intel Xeon)."]}}